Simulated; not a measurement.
{"formula": "CaPb2PtO6", "space_group": "Cmmm", "property": "relaxed structure and formation energy", "method": {"name": "r²SCAN", "program": "dft", "known_error": "On oxides and halides in our tests, it missed measured formation enthalpies by 0.07 eV per atom and volumes by 1% on average. Its competing phases and elements may have used any of our builds. Put on one zero, their energies agreed within 0.13 meV per atom in nine of ten, but about one magnetic run in fifty ended in another state."}, "notes": ["A learned potential took the relaxation's first steps, and DFT finished it. No distortion of lower symmetry was looked for, except any that an order of spins or orbitals brings, so the crystal may be unstable against one.", "The values with spin–orbit coupling rest on a further run, with no atom moved. All the others leave it out. In our tests on four compounds of Pb, formation energies lay 0.12 eV per atom below measured enthalpies on average without the coupling, and 0.03 below with it.", "The hull is built from a list of measured and predicted phases of these elements, in the same method. Most of those were relaxed by a learned potential and then loosely by DFT, which in a few left the potential's cell as it was.", "In our tests the cohesive energies of 22 transition metals missed by 0.4 eV per atom on average, and a compound carries its elements' errors in proportion.", "Without spin–orbit coupling, which lowers free atoms of Tl, Pb, Bi and Po, the cohesive energy is too high.", "A label such as O1 counts that element's sites, in the structure's order.", "The formation energy is relative to fcc Ca, fcc Pb, fcc Pt and O₂ molecules.", "Our list of phases has no other structure of this formula, so none was compared."], "caution": "Some of these results are doubtful; see the notes after them.", "structure": {"cell": {"a": 7.567, "b": 10.689, "c": 3.487}, "sites": [["Ca", "2a", 0, 0, 0], ["Pb", "4f", 0.25, 0.25, 0.5], ["Pt", "2b", 0.5, 0, 0], ["O", "4j", 0, 0.1508, 0.5], ["O", "8p", 0.1964, 0.3761, 0]], "relaxed_in": "r²SCAN", "before_relaxation": {"source": "a calculated one, made by putting other elements into a structure from the Materials Project or the Crystallography Open Database and relaxing it with the learned potential PET-OMat", "space_group": "Cmmm", "cell": {"a": 7.646, "b": 10.829, "c": 3.575}, "sites": [["Ca", "2a", 0, 0, 0], ["Pb", "4f", 0.25, 0.25, 0.5], ["Pt", "2b", 0.5, 0, 0], ["O", "4j", 0, 0.1471, 0.5], ["O", "8p", 0.1928, 0.3766, 0]]}}, "values": {"formation_energy_eV_per_atom": -1.416, "energy_above_hull_meV_per_atom": 43, "cohesive_energy_eV_per_atom": 4.46, "band_gap_eV": 0.0, "states_at_fermi_level_per_eV_per_atom": 0.13, "unenhanced_sommerfeld_coefficient_mJ_per_K2_per_mol_of_atoms": 0.3, "density_g_per_cm3": 8.78, "volume_Å3_per_atom": 14.1, "magnetic_order": "none", "formation_energy_with_spin_orbit_eV_per_atom": -1.367, "band_gap_with_spin_orbit_eV": 0.0, "states_at_fermi_level_with_spin_orbit_per_eV_per_atom": 0.12, "dimensions_of_bonding": 3, "is_polar": false, "nearest_neighbours_Å": {"Pt–O": 1.99, "Pb–O": 2.17, "Ca–O": 2.37}, "neighbours": {"Ca": "8 O (4 at 2.37 and 4 at 2.65 Å) [distorted CaO₈ cube]", "Pb": "6 O (2 at 2.17 and 4 at 2.24 Å) [PbO₆ octahedron, angles 78 to 102°]", "Pt": "4 O at 1.99 Å [PtO₄ square, angles 83 to 97°]", "O1": "2 Pb at 2.17 Å and 2 Ca at 2.37 Å", "O2": "1 Pt at 1.99 Å, 2 Pb at 2.24 Å and 1 Ca at 2.65 Å"}, "shortest_distances_of_other_pairs_Å": {"Ca–Ca": 3.49, "Pb–Pb": 3.49, "Pt–Pt": 3.49, "Ca–Pb": 3.71, "Pb–Pt": 3.71, "Ca–Pt": 3.78}, "lowest_mixture_of_other_formulas": [{"formula": "Pb4Pt4O13", "space_group": "F-43m", "share_of_atoms": 0.525, "formation_energy_eV_per_atom": -0.937, "structure_is_from": "our own calculations"}, {"formula": "Ca2PbO4", "space_group": "Pbam", "share_of_atoms": 0.263, "formation_energy_eV_per_atom": -2.364, "structure_is_from": "the Materials Project"}, {"formula": "CaPbO3", "space_group": "R-3", "share_of_atoms": 0.125, "formation_energy_eV_per_atom": -1.964, "structure_is_from": "OQMD"}, {"formula": "Pb3O4", "space_group": "P4_2/mbc", "share_of_atoms": 0.087, "formation_energy_eV_per_atom": -1.166, "structure_is_from": "the Materials Project"}], "energy_above_that_mixture_meV_per_atom": 43}, "notes_on_the_results": {"notes": ["The states at the Fermi level are averaged over about 0.1 eV. Its bands overlap so little that this average may be what gives it most of them, so they and the Sommerfeld coefficient are only rough.", "Through its 8 O, Ca shares edges with 2 Ca, 8 Pb and 2 Pt. Through its 6 O, Pb shares edges with 4 Ca and 2 Pb, and corners with 2 Pb (Pb–O–Pb 121°) and 4 Pt. Through its 4 O, Pt shares edges with 2 Ca, and corners with 8 Pb.", "No lower state came from starting with parallel or opposed spins.", "It has no gap, as the valence and conduction bands overlap, by at least 0.19 eV.", "With spin–orbit coupling it has no gap, as the valence and conduction bands touch. Without it there is none, as they overlap by at least 0.19 eV.", "Its bands, in r²SCAN, touch or overlap only slightly, and that functional can close a real gap."]}, "run_times": {"relaxation_and_ground_state": ["The learned potential PET-MAD, first guess at the structure, which DFT may not use (10 atoms): 14 s on 4 vCPUs (AMD EPYC).", "r²SCAN single point, 8 runs: from 7 s (10 atoms, 144 k-points, light settings) to 26 s (10 atoms, 660 k-points) on 4 vCPUs, summing to 2.0 min.", "r²SCAN single point (20 atoms, 80 k-points, spin-polarised, light settings): 6 s on 16 vCPUs (AMD EPYC 9R45).", "r²SCAN single point (10 atoms, 144 k-points, spin-polarised, light settings): 3 s on one H100 GPU.", "r²SCAN relaxation (10 atoms, 288 k-points, 6 steps): 18 s on 4 vCPUs (Intel Xeon 6975P-C).", "r²SCAN single point with band energies, 2 runs (10 atoms, 324 k-points): 18 s (bands at 21 k-points) and 66 s (bands at 264 k-points) on 4 vCPUs (Intel Xeon).", "r²SCAN single point with band energies (10 atoms, 324 k-points, bands at 893 k-points): 15 s on 16 vCPUs (AMD EPYC).", "r²SCAN single point with density of states (10 atoms, 150 k-points, 1,200-point k-mesh for the density of states): 26 s on 4 vCPUs (Intel Xeon Platinum 8259CL).", "r²SCAN+SOC single point with density of states (10 atoms, 150 k-points, 1,200-point k-mesh for the density of states): 7 s on one H100 GPU.", "r²SCAN+SOC single point with band energies (10 atoms, 150 k-points, bands at 13 k-points): 17 s on 4 vCPUs (Intel Xeon 6975P-C).", "Together these used 24 vCPU-minutes and 10 s of an H100."]}}